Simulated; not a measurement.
{"formula": "Sr2Au5Sb3", "space_group": "Ibam", "property": "orbital make-up of the electronic states", "method": {"name": "r²SCAN+rVV10, with Löwdin's projections of the states", "program": "our DFT code", "known_error": "In our tests on 61 crystals, our DFT code and VASP agreed within 0.05 eV on a centre and 1 point on a share nine times in ten, but another choice of orbitals often changes a share by 10 to 60% of itself, and typically moves a centre by 0.1 eV, or by 0.3 for an early metal's d and 0.7 for a metal's p."}, "notes": ["Our DFT code projects the states on free atoms' orbitals, made orthogonal by Löwdin's method, and our own script averages over energy, so counts and shares are approximate.", "A shell's centre is the mean energy of the middle 80% of its filled states, over all its element's atoms, and its marks are the means around their 10% and 90% points. Its count includes its share of the bonds, so a formally empty shell has one too.", "Energies are from the Fermi level, and states are counted down to −12 eV, or −17 for Sb 5s and Sb 5p. A shell may have gaps between its marks, so its centre is a mean and needn't be a level. Weight in a distant band can pull a mark far out, and the centre too.", "Densities of states are of both spins, and are converged to about 5%, except beside narrow peaks and in dips. Those at the Fermi level are averaged over about 0.1 eV, so beside a steep edge they take in its tail.", "The rest of the states lies in shells that aren't named, such as most elements' outer s, or in no orbital, as between the atoms. Most metals' empty p shells aren't projected on, so their neighbours' counts and shares take in part of that weight.", "The empty d shell of Sr is projected on for the shares, and not for the counts.", "The d shell of Sr is wide enough to take in part of the neighbours' states, so its weight at the Fermi level can be too high.", "These states are calculated without spin–orbit coupling, which would split Au 5d and Sb 5p."], "structure": {"cell": {"a": 11.511, "b": 12.907, "c": 6.547}, "sites": [["Sr", "8j", 0.2355, 0.1286, 0], ["Au", "4a", 0, 0, 0.25], ["Au", "8g", 0, 0.2675, 0.25], ["Au", "8j", 0.1503, 0.3848, 0], ["Sb", "4b", 0.5, 0, 0.25], ["Sb", "8j", 0.1229, 0.8659, 0]], "relaxed_in": "r²SCAN+rVV10", "starting_structure": "a calculated one from the Alexandria database"}, "values": {"filled_shells": {"Au 5d": {"electrons_per_atom": 9.7, "centre_eV": -4.82, "lower_mark_eV": -6.1, "upper_mark_eV": -3.1}, "Sb 5s": {"electrons_per_atom": 1.8, "centre_eV": -9.84, "lower_mark_eV": -11.5, "upper_mark_eV": -2.9}, "Sb 5p": {"electrons_per_atom": 3.9, "centre_eV": -3.63, "lower_mark_eV": -6.6, "upper_mark_eV": -0.7}}, "states_at_the_fermi_level_per_eV_per_atom": 0.33, "mean_states_per_eV_per_atom_in_ranges_from_the_fermi_level": {"−1.5 to 0 eV": 0.4, "−0.3 to 0 eV": 0.34, "0 to 0.3 eV": 0.33, "0 to 1.5 eV": 0.28}, "shares_at_the_fermi_level_percent": {"Sb 5p": 36, "Sr 4d": 19, "Au 5d": 14, "Sb 5s": 3, "the rest": 29}, "states_at_the_fermi_level_per_eV_per_atom_of_its_element": {"Sr 4d": 0.31, "Au 5d": 0.091, "Sb 5s": 0.039, "Sb 5p": 0.39}}, "ground_state": {"method": "r²SCAN+rVV10", "program": "our DFT code", "energy_above_hull_meV_per_atom": 62, "magnetic_order": "none"}, "notes_on_the_results": {"notes": ["Within 1.5 eV of the Fermi level the density of states, per eV and atom and averaged over about 0.1 eV, is highest (0.51) at −1.20 eV. Within 1.5 eV of the Fermi level it is lowest (0.24) at +0.70 eV."]}, "run_times": {"this_property": ["Our DFT code, r²SCAN+rVV10 single point with density of states, 2 runs (20 atoms, 6×6×6 k-mesh, 11×11×11 k-mesh for the density of states): 4.0 to 4.2 min each on 16 vCPUs (Intel Xeon).", "Of these, the runs added for the analysis of the shells (methods run: r²SCAN+rVV10) used 67 vCPU-minutes.", "Of these, the runs added for the analysis of the Fermi level (methods run: r²SCAN+rVV10) used 63 vCPU-minutes.", "A calculation may also rest on runs that weren't added for it."]}}